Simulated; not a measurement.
{"what": "the O 1s and Si 2p XPS lines at a defect", "defect": "a dangling bond on O, backed by one Si", "place": "3.3 Å into the amorphous SiO₂ from interface 1, the Si face, (0001), of 4H-SiC under SiO₂", "stack": "SiO₂ on the polar faces of 4H-SiC", "series": ["XPS lines: the dangling bonds of one stack, in a stack of SiO₂ on the polar faces of 4H-SiC"], "model": "The clean cell has 282 atoms and is 11.1 × 11.1 Å in the plane. It repeats 15 Å of 4H-SiC and 11 Å of amorphous SiO₂, with no vacuum. In the plane the 4H-SiC has r²SCAN's lattice constant (a = 3.078 Å). The film is one small, fully bonded network of about 2.2 g/cm³, which stands in for the glass. Interface 1 has 11 Si–O bonds to the film, with one C adatom on three Si. Interface 2 has eight C–Si and three C–O bonds to the film. The cell is one of 48 networks that were annealed by switching bonds under a model of springs, with eight H atoms on chosen sorts of site. The learned potential PET-MAD relaxed the lowest, and r²SCAN chose among eight for a low energy, a clean gap, a small field in the channel and a usual density. The cell was aged until 47 anneals and pushes with PET-MAD proposed nothing that r²SCAN put 0.01 eV lower. r²SCAN then relaxed its atoms and its period. A real interface has many local structures, and this is only one.", "method": "XPS binding energies by ΔSCF in VASP 6.6.1, with plane waves to 420 eV and PAW potentials, in the screened hybrid HSE06, the meta-GGA r²SCAN and the GGA PBEsol, each self-consistent. A binding energy is the total energy with one core electron taken from one atom, less the ground state's, with the atoms held. The valence electrons relax about the hole. The hole is spherical and has no spin, and the other core electrons are frozen, so there are no multiplets, spin–orbit splittings, satellites or widths. The structures were relaxed beforehand in our DFT code's HSE06. The runs have the one k-point (¼, ¼, ¼). The electron leaves the cell, and the hole's periodic images are removed by this study's own solution of Komsa and Pasquarello's model, with the layers' calculated optical permittivities. That leaves a lone hole at its nearest interface, with the thick layer on each side going on for ever, and with any layer of under 8.5 Å between them as it is. No layer has free carriers. The defect has the lowest form that a search found near its site, from starts that were built by rule or proposed by learned potentials. It's named as it was built, and its bonds show what it became. Only a few of the added and near atoms have a hole. Most near ones were picked for a bond to an added atom or for the largest change of their potential in our DFT code, so they aren't typical. Each charge has the spin that a search for lower electronic states found in our DFT code, and keeps it with the hole. Of the charges that stayed at the defect, those given are up to three that HSE06 has lowest as the Fermi level crosses the gap of 4H-SiC, with the one at its top, and the neutral one of a bare O vacancy. None under −4 was tried, and those over +4 only for some impurities and added protons. The defect's own images are removed by that model too, with static permittivities, and its cell is lined up with the clean stack at the far atoms. The PAW files are C, H, O and Si_GW. VASP's warning from BRMIX comes once, as a charged cell's run starts from neutral atoms' densities, and is harmless there. Where mixing didn't settle, a run went on by direct minimisation, and any error from FEXCP is that first try's.", "known_errors": "Against measurements, this study's HSE06 values (r²SCAN's at metals) were off on average by 0.32 eV (28.4%) in 55 shifts of atoms at interfaces or defects (with the right sign in 50 of the 51 of 0.3 eV or more), 0.33 eV (12.1%) in 16 shifts between layers (with the right sign in 16 of the 16 of 0.3 eV or more) and 0.42 eV (42% of a typical shift of 1 eV) in 38 lines counted from another element's or from a metal's Fermi level. Our marks are 25% with nine right signs in ten for each of the first two groups, and 0.5 eV for the third. By those, the first misses. Without GeO₂'s values, whose miss led us to change Ge's PAW file, the first group was 0.29 eV (26.6%) off, and the first misses. 49 more measured values have no calculated one. A measured peak's assignment to a bonding is itself often inferred, and some were measured on another shell, as Ga's and Ge's 3d. Of the shifts in the first two groups, O's 12 were 0.50 eV (32.1%) off; Si's 36 were 0.20 eV (10.8%) off. As a test of the frozen core, HSE06's shifts between gas molecules were set against all-electron ΔSCF in PySCF: O 1s was, on average over 15 shifts, 0.02 eV (1%) off; Si 2p was, on average over 5 shifts, 0.26 eV (12%) too large. In r²SCAN, a cell of twice the area moved six shifts in three clean stacks by up to 0.04 eV (4% of a shift of 1 eV), and a 4 × 4 mesh of k-points by up to 0.01. A shift between two layers includes this model's interface dipole. Its error can only be judged from the band offsets, which have the functional's own error too. In our DFT code's HSE06 its barrier for holes from 4H-SiC into amorphous SiO₂, at its (0001) face, is 0.64 eV (23%) under the median of 4 laboratories' measurements, which span 1.1 eV. Over this study's defects the size checks average 0.02, 0.03 and 0.07 eV at charges 0, ±1 and ±2 (about 9, 3 and 6% of the initial-state changes), though far-reaching forms have none. At ±3 and ±4, where few have one, the correction for the defect's images averages 0.4 eV (25%). No higher charge has one, so those are the least sure. ", "notes": ["An unpaired electron splits the lines of the atoms that it lies on, and the values are of the mean.", "No value is given where it wasn't run, as r²SCAN's hole had drawn electrons into an empty level. That is so in HSE06 for O190 in charge 0.", "No value is given where the hole pulls an empty level under the filled ones, and draws electrons into it, which sudden photoemission need not do. That is so in r²SCAN and PBEsol for O190 in charge 0, and in HSE06, r²SCAN and PBEsol for Si200 in charge 0."], "conventions": "A shift is positive where the binding energy is higher, and counts from a layer's mean line in the clean stack: O 1s from that of the amorphous SiO₂ and Si 2p from that of the 4H-SiC. A mean line is that of the layer's regular inner atoms, with their mean initial state and the mean screening of up to three of them. A shift's initial-state part is that of the core's Kohn–Sham level in the ground state, and its final-state part is the rest, which comes from how the hole is screened. Each binding energy is calculated as a difference from the same line in a gas, and put on an absolute scale by the measured O 1s at 539.9 eV in H₂O (as given in Huang, J. Chem. Theory Comput., 20, 7990, 2024) and Si 2p at 107.3 eV in SiH₄ (as given in Ozaki, arXiv:1607.05544, 2016). A shift uses no measured value. The valence edge of 4H-SiC is its bulk's, at the layer's middle in the clean stack, in each functional's own bands, and a crystal's includes spin–orbit coupling. Its distance from this cell's last filled level is our DFT code's, with r²SCAN's for PBEsol. A measurement from the Fermi level is higher by that level's height over the edge. An IAO charge is an atom's charge in our DFT code's intrinsic atomic orbitals, in HSE06, without the hole. Atoms keep their numbers in the clean stack. A depth counts from the plane that divides two layers, which an interface's own atoms can lie on either side of. Interface 1 is the Si face, (0001), of 4H-SiC under SiO₂. Interface 2 is the C face, (000-1), of 4H-SiC under SiO₂. Added atoms follow the last. A change is an atom's binding energy with the defect, less its own in the clean stack. Places in Å count from the defect's centre, with z across the layers. A size check is what a cell of twice the area, relaxed again, would add to a line's initial-state part, going by the potential at that atom in our DFT code's HSE06. The values don't include it.", "mean_lines_of_the_clean_stack": [{"line": "Si 2p", "layer": "4H-SiC", "inner_atoms": 60, "of_which_a_hole_counts_in_the_mean": 1, "shift_eV": "the zero", "Si 2p binding energy from the valence edge of 4H-SiC, eV": {"HSE06": 99.22, "r²SCAN": 99.57, "PBEsol": 99.78}, "standard_deviation_of_their_initial_state_shifts_in_PBEsol_eV": 0.14, "slope_of_the_layer's_initial_state_shifts_along_z_in_PBEsol_eV_per_nm": -0.16, "part of the line that is screening by the other layers, in the continuum model, eV": 0.04}, {"line": "Si 2p", "layer": "amorphous SiO₂", "inner_atoms": 13, "of_which_a_hole_counts_in_the_mean": 3, "shift_eV": {"HSE06": 2.51, "r²SCAN": 2.57, "PBEsol": 2.38}, "Si 2p binding energy from the valence edge of 4H-SiC, eV": {"HSE06": 101.73, "r²SCAN": 102.15, "PBEsol": 102.16}, "standard_deviation_of_their_initial_state_shifts_in_PBEsol_eV": 0.21, "slope_of_the_layer's_initial_state_shifts_along_z_in_PBEsol_eV_per_nm": 0.25, "part of the line that is screening by the other layers, in the continuum model, eV": -0.19}, {"line": "O 1s", "layer": "amorphous SiO₂", "inner_atoms": 29, "of_which_a_hole_counts_in_the_mean": 3, "shift_eV": "the zero", "O 1s binding energy from the valence edge of 4H-SiC, eV": {"HSE06": 530.75, "r²SCAN": 531.24, "PBEsol": 531.48}, "standard_deviation_of_their_initial_state_shifts_in_PBEsol_eV": 0.14, "slope_of_the_layer's_initial_state_shifts_along_z_in_PBEsol_eV_per_nm": 0.25, "part of the line that is screening by the other layers, in the continuum model, eV": -0.17}], "the_same_atoms_in_the_clean_stack": [{"atom": "O190", "place": "3.3 Å into the amorphous SiO₂ from interface 1", "bonds_angstrom": {"H191": 0.965, "Si200": 1.597}, "bond_angles_degrees": [120], "iao_charge": -0.85, "O 1s shift, eV": {"HSE06": -0.44, "r²SCAN": -0.43, "PBEsol": -0.49}, "parts_of_PBEsol's_shift_eV": {"initial_state": -0.69, "final_state": 0.2}}, {"atom": "Si200", "place": "3.7 Å into the amorphous SiO₂ from interface 1", "bonds_angstrom": {"O190": 1.597, "O278": 1.615, "O227": 1.618, "O244": 1.63}, "iao_charge": 1.82, "Si 2p shift, eV": {"HSE06": 2.08, "r²SCAN": 2.15, "PBEsol": 1.95}, "parts_of_PBEsol's_shift_eV": {"initial_state": 0.38, "final_state": 1.57}}], "with_the_defect": [{"charge": "0", "net_spin_moment_mu_B": 1, "hirshfeld_spins_in_dft's_HSE06": {"O190": 0.87}, "Fermi levels at which our DFT code's HSE06 has it lowest of the charges that stayed at the defect, in eV over the valence edge of 4H-SiC where that layer comes nearest, in a gap of 3.13 eV": [0.0, 1.08], "place": "3.3 Å into the amorphous SiO₂ from interface 1", "atoms_with_a_hole": [{"atom": "O190", "which": "0.0 Å from the defect's centre", "place": "3.3 Å into the amorphous SiO₂ from interface 1", "bonds_angstrom": {"Si200": 1.647}, "iao_charge": -0.49, "size_check_eV": -0.01}, {"atom": "Si200", "which": "1.6 Å from the defect's centre", "place": "3.7 Å into the amorphous SiO₂ from interface 1", "bonds_angstrom": {"O278": 1.604, "O227": 1.613, "O244": 1.62, "O190": 1.647}, "iao_charge": 1.82, "size_check_eV": 0.0}], "near_atoms_angstrom": {"O190": [0.0, 0.0, 0.0], "Si200": [-1.45, 0.69, 0.38], "O227": [-1.84, -0.03, 1.77], "O278": [-2.57, 0.3, -0.7], "O244": [-1.3, 2.3, 0.48], "O279": [1.47, 0.22, -2.37], "O267": [2.7, -1.05, -0.19], "O269": [1.59, 1.53, 2.17], "Si219": [2.54, -0.89, -1.79], "O234": [-0.89, -2.04, -2.46], "O221": [1.55, -2.52, 1.65], "Si192": [-1.36, -0.31, 3.28], "O265": [-0.37, -1.59, 3.31], "O229": [-0.87, -3.61, -0.33], "H182": [-1.34, 2.99, -1.8], "Si217": [2.96, -2.23, 0.92], "O223": [-0.49, 0.99, 3.72]}, "PBEsol's initial-state changes of the near atoms' lines, with no hole, eV": {"O190 1s": 0.09, "Si200 2p": -0.27, "O227 1s": 0.1, "O278 1s": -0.07, "O244 1s": -0.06, "O279 1s": -0.48, "O267 1s": -0.31, "O269 1s": -0.14, "Si219 2p": -0.26, "O234 1s": -0.17, "O221 1s": -0.15, "Si192 2p": -0.02, "O265 1s": -0.07, "O229 1s": -0.13, "Si217 2p": -0.19, "O223 1s": -0.05}}, {"charge": "−1", "net_spin_moment_mu_B": 0, "Fermi levels at which our DFT code's HSE06 has it lowest of the charges that stayed at the defect, in eV over the valence edge of 4H-SiC where that layer comes nearest, in a gap of 3.13 eV": [1.09, 3.13], "place": "3.4 Å into the amorphous SiO₂ from interface 1", "atoms_with_a_hole": [{"atom": "O190", "which": "0.0 Å from the defect's centre", "place": "3.4 Å into the amorphous SiO₂ from interface 1", "bonds_angstrom": {"Si200": 1.528}, "iao_charge": -1.03, "O 1s shift, eV": {"HSE06": -5.27, "r²SCAN": -5.2, "PBEsol": -5.03}, "parts_of_PBEsol's_shift_eV": {"initial_state": -4.37, "final_state": -0.66}, "change_eV": {"HSE06": -4.84, "r²SCAN": -4.77, "PBEsol": -4.54}, "parts_of_PBEsol's_change_eV": {"initial_state": -3.68, "final_state": -0.86}, "size_check_eV": -0.01}, {"atom": "Si200", "which": "1.5 Å from the defect's centre", "place": "3.7 Å into the amorphous SiO₂ from interface 1", "bonds_angstrom": {"O190": 1.528, "O278": 1.66, "O227": 1.68, "O244": 1.686}, "iao_charge": 1.7, "Si 2p shift, eV": {"HSE06": -0.35, "r²SCAN": -0.25, "PBEsol": -0.36}, "parts_of_PBEsol's_shift_eV": {"initial_state": -1.85, "final_state": 1.49}, "change_eV": {"HSE06": -2.43, "r²SCAN": -2.4, "PBEsol": -2.31}, "parts_of_PBEsol's_change_eV": {"initial_state": -2.23, "final_state": -0.08}, "size_check_eV": -0.01}], "near_atoms_angstrom": {"O190": [0.0, 0.0, 0.0], "Si200": [-1.36, 0.65, 0.28], "O227": [-2.08, 0.14, 1.71], "O278": [-2.59, 0.33, -0.79], "O244": [-1.37, 2.33, 0.37], "O267": [2.65, -0.99, -0.24], "O279": [1.39, 0.33, -2.46], "O269": [1.54, 1.57, 2.15], "Si219": [2.4, -0.79, -1.82], "O221": [1.46, -2.49, 1.59], "O234": [-1.0, -1.98, -2.53], "Si192": [-1.5, -0.22, 3.15], "O265": [-0.53, -1.53, 3.19], "Si217": [2.86, -2.16, 0.86], "O229": [-0.97, -3.57, -0.39], "O223": [-0.58, 1.03, 3.65], "H182": [-1.45, 3.04, -1.86]}, "PBEsol's initial-state changes of the near atoms' lines, with no hole, eV": {"O190 1s": -3.68, "Si200 2p": -2.23, "O227 1s": -1.31, "O278 1s": -1.21, "O244 1s": -1.27, "O267 1s": -0.79, "O279 1s": -1.05, "O269 1s": -0.74, "Si219 2p": -0.59, "O221 1s": -0.67, "O234 1s": -0.53, "Si192 2p": -0.9, "O265 1s": -0.72, "Si217 2p": -0.63, "O229 1s": -0.54, "O223 1s": -0.75}}], "agreement_of_the_functionals_on_the_changes": {"margin": 0.1, "all methods": {"on_each_atom's_sign": {"agree": 2, "disagree": 0}, "on_each_pair's_order": {"agree": 1, "disagree": 0}}, "r²SCAN against HSE06": {"on_each_atom's_sign": {"agree": 2, "disagree": 0}, "on_each_pair's_order": {"agree": 1, "disagree": 0}, "mean_difference": 0.05, "mean_absolute_difference_as_percent_of_the_mean_size": 1.4, "mean_absolute_difference_in_changes_between_atoms_as_percent_of_their_mean_size": 1.7}, "PBEsol against HSE06": {"on_each_atom's_sign": {"agree": 2, "disagree": 0}, "on_each_pair's_order": {"agree": 1, "disagree": 0}, "mean_difference": 0.21, "mean_absolute_difference_as_percent_of_the_mean_size": 5.8, "mean_absolute_difference_in_changes_between_atoms_as_percent_of_their_mean_size": 7.5}}, "median minutes for one hole on 32 CPUs, with each functional starting from the last one's orbitals": {"PBEsol": 2.8, "r²SCAN": 3.6, "HSE06": 18.0}, "run_times": ["single points of the ground state in VASP, in PBEsol, then r²SCAN, then HSE06, 3 runs (281 to 282 atoms): 1,246 to 5,546 s each on 32 vCPUs (AMD EPYC, Intel Xeon).", "single points with a core hole in VASP, in PBEsol, then r²SCAN, then HSE06, 12 runs (281 to 282 atoms): 1,076 to 12,878 s each on 32 vCPUs (AMD EPYC, Intel Xeon).", "single points with a core hole in VASP, in PBEsol, then r²SCAN (281 atoms): 940 s on 32 vCPUs (AMD EPYC)."]}